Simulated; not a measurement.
{"formula": "Bi2MgHfO6", "space_group": "R3", "property": "piezoelectric response", "method": {"name": "r²SCAN, from the Berry phases and stresses of strained cells, the Born charges and the vibrations at Γ, at 0 K", "program": "dft", "known_error": "In our tests of r²SCAN on three crystals like wurtzite, d₃₃ was 2 to 20% from the measured one, and a soft crystal's coefficients, or those whose electrons' and atoms' parts largely cancel, can be much further off."}, "notes": ["The coefficients are the independent ones of one domain, in Voigt's notation, with x along a and y in the plane of a and b. e is for a held strain, and d for a free crystal. Both change sign in the inverted crystal.", "The values leave out spin–orbit coupling.", "The remaining notes are on the crystal's structure and ground state.", "With spin–orbit coupling a gap in r²SCAN is usually too narrow, so it needn't be nearer the real one than the gap without."], "structure": {"cell": {"a": 5.723, "c": 14.336}, "sites": [["Bi", "3a", 0, 0, 0], ["Bi", "3a", 0, 0, 0.4974], ["Mg", "3a", 0, 0, 0.7142], ["Hf", "3a", 0, 0, 0.2148], ["O", "9b", 0.0991, 0.3613, 0.7781], ["O", "9b", 0.1048, 0.7502, 0.2783]], "relaxed_in": "r²SCAN", "starting_structure": "a guess, made by putting other elements into a known structure and scaling its cell"}, "values": {"largest_longitudinal_e_C_per_m2": 4.94, "largest_longitudinal_d_pC_per_N": 115, "largest_shear_d_pC_per_N": 221, "size_of_hydrostatic_d_pC_per_N": 32.9, "largest_longitudinal_g_mV_m_per_N": 130, "largest_thickness_coupling_k2_percent": 42.3, "largest_shear_thickness_coupling_k2_percent": 62.3, "largest_clamped_film_e31f_C_per_m2": 6.49, "largest_harvesting_figure_GPa": 60.4, "e_C_per_m2": {"e11": -0.43, "e14": 0.28, "e15": 2.95, "e22": 1.9, "e31": 2.85, "e33": 2.66}, "d_pC_per_N": {"d11": -10.5, "d14": 22.6, "d15": 174, "d22": 67.5, "d31": 8.5, "d33": 16.0}, "elastic_constants_GPa": {"C11": 183, "C12": 93.1, "C13": 32.2, "C33": 133, "C44": 35.7, "C14": 24.1, "C15": -0.2}}, "ground_state": {"method": "r²SCAN", "program": "dft", "energy_above_hull_meV_per_atom": 39, "magnetic_order": "none"}, "notes_on_the_results": {"notes": ["The longitudinal e is largest in size along (x, y, z) = (0.06, 0.82, 0.57), at +4.94 C/m². Of that, −0.09 comes from the electrons with the atoms held, and +5.03 from the atoms' shifts.", "A plate's most nearly longitudinal thickness vibration has a coupling k² of up to 42.3%, with the plate's normal along (x, y, z) = (0.00, 0.72, 0.69). Along it, the static permittivity with the cell held is 33.2, and the stiffness against stretching is 107 GPa. A shear thickness vibration's k² is up to 62.3%, with the normal along (x, y, z) = (0.54, 0.84, 0.00). Its motion is along (x, y, z) = (0.68, −0.40, −0.61), with an e of 3.33 C/m² in size and a stiffness at zero field of 18.6 GPa. The static permittivity along that normal is 40.8.", "In a film that its substrate holds in the plane, the transverse coefficient e₃₁,f, which is the charge on its faces for a stretch in the plane, is up to 6.49 C/m² in size, with the film's normal along (x, y, z) = (0.00, −1.00, 0.02). With that normal, e₃₁,f is +6.48 C/m² for a stretch along (x, y, z) = (1.00, 0.00, 0.08), against +0.48 for one across that. Of the +6.48, +0.07 comes from the electrons with the atoms held, and +6.41 from the atoms' shifts. The harvesting figure e₃₁,f²/ε is up to 60.4 GPa, with the normal along (x, y, z) = (0.88, 0.47, 0.03), where e₃₁,f is 6.49 C/m² in size and the film's relative permittivity is 78.6.", "In size, the largest longitudinal d is 115 pC/N, along (x, y, z) = (0.05, 0.89, 0.45). The largest voltage coefficient g of a plate with electrodes on its faces, which is d over the free crystal's permittivity, both along its normal, is 130 mV m/N, along (x, y, z) = (0.04, 0.74, 0.67). The largest shear coefficient of any cut is 221 pC/N in size, with the field along (x, y, z) = (0.54, 0.84, 0.00), and the shear in a plane that contains the field. The hydrostatic coefficient, which is the polarisation that an equal pressure on all sides gives, is 32.9 pC/N in size. For a field along the polar axis, in whichever sense gives the larger result, the least of the three principal strain coefficients is 8.5 pC/N, so the crystal swells in every direction.", "The remaining notes are on the crystal's structure and ground state.", "Without spin–orbit coupling, a wide gap in r²SCAN of an oxide of Bi is typically within about 10% of the measured edge of absorption."]}, "run_times": {"this_property": ["r²SCAN DFPT Γ-point phonons, permittivity and Born charges with their ground state (10 atoms, 4×4×4 k-mesh, further k-points of its own for the field's response): 23 s on 16 vCPUs (Intel Xeon).", "r²SCAN single point with Berry-phase polarisation, 5 runs (10 atoms, 5×5×5 k-mesh): 15 to 40 s each on 4 vCPUs, summing to 2.2 min.", "Together these used 15 vCPU-minutes."]}}